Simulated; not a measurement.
{"formula": "EuAl2CmO6", "space_group": "Imm2", "property": "magnetic ordering temperature, exchange couplings and magnons", "method": {"name": "r²SCAN+U (U = 5.4 eV on Eu) linear response, with a classical Monte Carlo", "program": "The DFT code and UppASD 6.0.2", "known_error": "Our tests had too few crystals with such spins to give its error."}, "notes": ["These values belong to the calculated collinear order, which may well not be the real one, and another order would have others.", "The spins are turned slightly, with all the electrons free to relax, and the energy is mapped on E = −Σ J e·e over pairs of unit vectors, so a positive J favours parallel spins.", "The response is on a k-mesh of 343 points, with 112 empty bands and a smearing of 0.05 eV.", "The Curie–Weiss temperature is much rougher than an ordering temperature, and can have the wrong sign where couplings compete.", "The remaining notes are on the crystal's structure and ground state.", "Nearly all the compounds of Cm from which the hull is built are copies of like elements' compounds, so a missing competing phase is likelier than usual.", "r²SCAN can make the volume of a compound of divalent Eu 5% too small. It also binds trivalent Eu too weakly, by about 0.6 eV for each Eu atom beyond its usual error, in our test against measurement.", "r²SCAN can choose the wrong magnetic order in a metal."], "caution": "Some of these results are doubtful; see the notes after them.", "structure": {"cell": {"a": 5.275, "b": 7.446, "c": 5.33}, "sites": [["Eu", "2a", 0, 0, 0], ["Al", "4d", 0, 0.2499, 0.4945], ["Cm", "2b", 0, 0.5, 0.9888], ["O", "2a", 0, 0, 0.5606], ["O", "2b", 0, 0.5, 0.4276], ["O", "8e", 0.2498, 0.2857, 0.745]], "relaxed_in": "r²SCAN", "starting_structure": "a guess, made by putting other elements into another crystal's structure, with its cell estimated from like compounds, by learned potentials and a fit to DFT's volumes"}, "values": {"curie_temperature_K": null}, "ground_state": {"method": "r²SCAN", "program": "dft", "energy_above_hull_meV_per_atom": 8, "magnetic_order": "ferromagnetic", "kind_of_order_is_decided_in_this_method": false}, "notes_on_the_results": {"notes": ["None of the figures below is given as a value, since its Eu has the moment of the trivalent ion, whose real orbital moment cancels its spin, so that the real crystal may lack the model's spins on Eu.", "Because of the f moments of Cm, none of the figures below is given as a value.", "In this calculation it is an insulator, with a gap of 0.71 eV. That is judged on a k-mesh, between whose points so narrow a gap may close. Its spins are Eu 6.00 and Cm 6.99 μB, with what they induce around them. Spin–orbit coupling is left out, and the functional describes the f moments of Cm badly, so what follows may be far from the truth.", "The chief couplings in meV, each with the first atom's number of such neighbours: Eu–Cm −0.05 (2 at 3.71 Å), +0.06 (2 at 3.72 Å), −0.35 (2 at 3.79 Å), +0.02 (6 at 6.46 Å); Eu–Eu −0.09 (10 at 5.28 Å); Cm–Cm +0.17 (8 at 5.28 Å), +0.10 (2 at 5.28 Å).", "All of one atom's couplings add up to: Eu −1.31, Cm +1.17 meV. The model fades them out between 7 and 14 Å, and each sum is of the faded ones, though the chief couplings are given whole.", "Cooled in UppASD, the model ends in a spiral or canted state, 0.72 meV per spin below this order. In that state the Eu–Cm pairs at 3.79 Å that are parallel in this order have a mean cosine of −0.58, and the Eu–Eu pairs at 5.28 Å that are parallel in this order have a mean cosine of −0.51.", "In a classical Monte Carlo (UppASD) the cooled state orders at 4.6 K, against 6.6 K in mean field. That state isn't the collinear order that was calculated. Couplings from small turns may not hold so far from the calculated order, so they suggest only that turning some spins would lower it. The Curie–Weiss temperature is +0.48 K for these classical spins.", "In our tests this response put near neighbours' couplings up to about 4 meV too far in favour of the order that it started from. With couplings as weak as these, that can decide whether the order is stable, and raise its temperature and its magnons' energies and speeds.", "The remaining notes are on the crystal's structure and ground state.", "Its Eu has a moment of about 6 μB, which marks it as trivalent, or nearly so. The real trivalent ion has no moment in its ground state, since its orbital moment, which is left out here, cancels its spin. r²SCAN also puts its one empty majority-spin 4f level at or just above the Fermi level, which closes any real gap or makes it far too narrow.", "The magnetic order is undecided, since the lowest states are too close to rank with confidence.", "r²SCAN puts europium's filled 4f states too high, which often closes a gap, and then makes its magnetic order unreliable. In that functional the crystal's electrons nearly fill whole bands, so the real one may well be a semiconductor.", "Spin–orbit coupling takes the ground state's density of states at the Fermi level from 0.27 to 0.35 per eV per atom."]}, "run_times": {"this_property": ["r²SCAN+U single point (10 atoms, 5×5×5 k-mesh, spin-polarised, light settings): 77 s on 4 vCPUs (Intel Xeon).", "r²SCAN+U single point with exchange couplings (10 atoms, 7×7×7 k-mesh, spin-polarised): 6.1 min on 16 vCPUs (Intel Xeon).", "UppASD, classical Heisenberg Monte Carlo temperature scan with the model's ground state (2 spins and 234 couplings per cell, supercells of some thousands of spins): 21 s on 16 vCPUs (AMD EPYC).", "Together these used 1.8 vCPU-hours."]}}